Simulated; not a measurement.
{"formula": "MnV2O6", "space_group": "C2/c", "property": "relaxed structure and formation energy", "method": {"name": "r²SCAN+U (U = 1.7 eV on Mn and 1 eV on V)", "program": "dft", "known_error": "On oxides and halides with a U in our tests, it missed measured formation enthalpies by 0.03 eV per atom and volumes by 1% on average. Its competing phases and elements may have used any of our builds. Put on one zero, their energies agreed within 0.13 meV per atom in nine of ten, but about one magnetic run in fifty ended in another state."}, "notes": ["A learned potential took the relaxation's first steps, and DFT finished it. No distortion of lower symmetry was looked for, except any that an order of spins or orbitals brings, so the crystal may be unstable against one.", "The hull is built from a list of measured and predicted phases of these elements, in the same method. Most of those were relaxed by a learned potential and then loosely by DFT, which in a few left the potential's cell as it was.", "The energies of the metals with a U, and of O₂, F₂ and Cl₂, each have a shift that is fitted to measured formation enthalpies.", "A label such as O1 counts that element's sites, in the structure's order.", "The formation energy is relative to Mn's fitted energy, V's fitted energy and O₂'s fitted energy.", "The relaxed crystal is itself among the listed phases, one from the Materials Project.", "In our tests on oxides of divalent Mn or Ni, the gap in r²SCAN with a U was mostly too narrow, by up to 1.8 eV.", "r²SCAN+U can choose the wrong magnetic order, or give one to a crystal that really has none."], "structure": {"cell": {"a": 10.136, "b": 9.138, "c": 5.835, "beta": 110.81}, "sites": [["Mn", "4e", 0, 0.0896, 0.25], ["V", "8f", 0.2016, 0.4116, 0.244], ["O", "8f", 0.1206, 0.0765, 0.641], ["O", "8f", 0.1393, 0.4952, 0.9514], ["O", "8f", 0.1487, 0.24, 0.2211]], "relaxed_in": "r²SCAN+U (U = 1.7 eV on Mn and 1 eV on V)", "before_relaxation": {"source": "a calculated one from the Materials Project", "space_group": "C2/c", "cell": {"a": 10.065, "b": 9.052, "c": 5.825, "beta": 111.03}, "sites": [["Mn", "4e", 0, 0.0863, 0.25], ["V", "8f", 0.2013, 0.4097, 0.2455], ["O", "8f", 0.1174, 0.0773, 0.6378], ["O", "8f", 0.1385, 0.4928, 0.9502], ["O", "8f", 0.1473, 0.2345, 0.2239]]}}, "values": {"formation_energy_eV_per_atom": -2.334, "energy_above_hull_meV_per_atom": 0, "band_gap_eV": 1.76, "gap_is_direct": false, "least_direct_gap_eV": 1.83, "density_g_per_cm3": 3.32, "volume_Å3_per_atom": 14.03, "magnetic_order": "ferromagnetic", "kind_of_order_is_decided_in_this_method": true, "net_moment_μB_per_formula_unit": 5.0, "dimensions_of_bonding": 3, "is_polar": false, "nearest_neighbours_Å": {"V–O": 1.65, "Mn–O": 2.09}, "neighbours": {"Mn": "6 O (2 at 2.09 and 4 at 2.18 Å) [MnO₆ octahedron, angles 80 to 98°]", "V": "4 O (1 at 1.65, 1 at 1.69 and 2 at 1.77 Å) [VO₄ tetrahedron]", "O1": "1 V at 1.69 Å and 2 Mn at 2.18 Å", "O2": "2 V at 1.77 Å (141° apart)", "O3": "1 V at 1.65 Å and 1 Mn at 2.09 Å (V–O–Mn 147°)"}, "shortest_distances_of_other_pairs_Å": {"V–V": 3.34, "Mn–Mn": 3.35, "Mn–V": 3.39}, "lowest_mixture_of_other_formulas": [{"formula": "Mn2V2O7", "space_group": "C2/m", "share_of_atoms": 0.611, "formation_energy_eV_per_atom": -2.33}, {"formula": "V2O5", "space_group": "P4/n", "share_of_atoms": 0.389, "formation_energy_eV_per_atom": -2.296, "structure_is_from": "our own calculations"}], "energy_above_that_mixture_meV_per_atom": -17}, "measured": ["Measured on MnV2O6 (C2/m): band gap 1.31 eV (powder, diffuse reflectance).", "Measured on MnV2O6 (C2/m): formation enthalpy -2.303 eV/atom (powder, 298.15 K, from the elements, solution calorimetry).", "Measured on MnV2O6 (C2/m): formation enthalpy -477.9 kcal/mol (powder, 298.15 K, from the elements, solution calorimetry).", "Measured on MnV2O6 (C2/m): formation enthalpy -477.9 kcal/mol, or -2.303 eV/atom (298 K, calorimetry).", "Measured on MnV2O6 (C2/m): smallest direct gap 1.44 eV (powder, diffuse reflectance).", "Measured on MnV2O6 (C2/m): volume 11.39 Å³/atom (diffraction)."], "notes_on_the_results": {"notes": ["Through its 6 O, Mn shares edges with 2 Mn, and corners with 6 V. Through its 4 O, V shares corners with 3 Mn and 2 V (V–O–V 141°).", "The V₂O₅ in the mixture lies 11 meV per atom below a measured form, which is in space group Pmmn (COD 2020756).", "Another structure of this formula, a measured one (COD 2002874) in space group C2/m, lies 1 meV per atom above the crystal, which counts as a tie, and its volume is about 20% smaller.", "Occupations of the d shells' natural orbitals, out of 1 for each spin, with U = 1.7 eV on Mn and 1 eV on V: Mn, majority 0.99 × 3, 0.95 × 2 and minority 0.09 × 2, 0.03 × 3; V, majority 0.38, 0.36, 0.34, 0.32, 0.30 and minority 0.34 × 2, 0.31, 0.27, 0.25.", "The band gap is indirect, from the zone-boundary point k = (1, 0, 0) to a point near k = (0.75, 0.02, −0.34). Both edges of the gap belong to the majority spin. The least direct gap within one spin lies at a point near k = (0.8, 0.02, −0.27). Here k is in the reciprocal axes of the conventional cell."]}, "run_times": {"relaxation_and_ground_state": ["The learned potential PET-OMat, first guess at the structure, which DFT may not use (18 atoms): 9 s on 4 vCPUs (AMD EPYC).", "r²SCAN+U single point, 7 runs (18 atoms, spin-polarised): from 12 s (30 k-points, light settings) to 19 s (36 k-points) on 4 vCPUs (AMD EPYC), summing to 1.7 min.", "r²SCAN+U single point, 11 runs (spin-polarised): from 8 s (36 atoms, 15 k-points, light settings) to 32 s (36 atoms, 80 k-points) on 16 vCPUs (AMD EPYC), summing to 2.3 min.", "r²SCAN+U relaxation (18 atoms, 36 k-points, spin-polarised, 7 steps): 15 s on 16 vCPUs (AMD EPYC).", "r²SCAN+U single point with band energies, 3 runs (18 atoms, 160 k-points, spin-polarised): from 15 s (bands at 34 k-points) to 32 s (bands at 89 k-points) on 16 vCPUs (AMD EPYC), summing to 67 s.", "Together these used 67 vCPU-minutes."]}}